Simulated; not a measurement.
{"formula": "C10H14DyN3O10", "space_group": "P-1", "property": "orbital make-up of the electronic states", "method": {"name": "r²SCAN+rVV10, with Löwdin's projections of the states", "program": "our DFT code", "known_error": "In our tests on 61 crystals, our DFT code and VASP agreed within 0.05 eV on a centre and 1 point on a share nine times in ten, but another choice of orbitals often changes a share by 10 to 60% of itself, and typically moves a centre by 0.1 eV, or by 0.3 for an early metal's d and 0.7 for a metal's p."}, "notes": ["Our DFT code projects the states on free atoms' orbitals, made orthogonal by Löwdin's method, and our own script averages over energy, so counts and shares are approximate.", "A shell's centre is the mean energy of the middle 80% of its filled states, over all its element's atoms, and its marks are the means around their 10% and 90% points. Its count includes its share of the bonds, so a formally empty shell has one too.", "What a shell has below the lowest energy that is counted, as in the 2s bands of N, O and F, is left out, so its count can be short.", "Energies are from the valence-band top, and states are counted down to −12 eV. A shell may have gaps between its marks, so its centre is a mean and needn't be a level. Weight in a distant band can pull a mark far out, and the centre too.", "The shares of the highest filled and the lowest empty state are means over any states that are degenerate with them. Those within 0.3 eV can differ, since a flatter band nearby can outweigh that state.", "The rest of the states lies in shells that aren't named, such as most elements' outer s, or in no orbital, as between the atoms. Most metals' empty p shells aren't projected on, so their neighbours' counts and shares take in part of that weight.", "The d shell of Dy is wide enough to take in part of the neighbours' states, so its weight in the filled states can be too high.", "The remaining notes are on the crystal's structure and ground state.", "Dy is calculated as trivalent, with its 4f electrons held in the core, so their moment and levels are left out. Its PAW file is pslibrary's, regenerated with an added f projector that was set by agreement with VASP.", "The gap in r²SCAN+rVV10 is usually too narrow, but the 4f levels that are left out, above all Pr's and Tb's, can really lie inside a wide gap, and make the real one narrower still."], "values": {"filled_shells": {"N 2p": {"electrons_per_atom": 2.4, "centre_eV": -6.79, "lower_mark_eV": -9.5, "upper_mark_eV": -3.4}, "H 1s": {"electrons_per_atom": 0.6, "centre_eV": -6.08, "lower_mark_eV": -9.3, "upper_mark_eV": -3.5}, "Dy 5d": {"electrons_per_atom": 1.2, "centre_eV": -5.2, "lower_mark_eV": -9.5, "upper_mark_eV": -2.1}, "C 2p": {"electrons_per_atom": 2.7, "centre_eV": -5.54, "lower_mark_eV": -9.0, "upper_mark_eV": -1.7}, "O 2p": {"electrons_per_atom": 4.5, "centre_eV": -4.85, "lower_mark_eV": -9.4, "upper_mark_eV": -2.3}}, "shares_within_0.3_eV_of_the_valence_band_top_percent": {"C 2p": 62, "O 2p": 33, "Dy 5d": 2, "H 1s": 1, "the rest": 2}, "shares_within_0.3_eV_of_the_conduction_band_bottom_percent": {"O 2p": 55, "N 2p": 38, "Dy 5d": 2, "C 2p": 1, "H 1s": 1, "the rest": 3}, "shares_of_the_highest_filled_state_percent": {"C 2p": 59, "O 2p": 37, "Dy 5d": 2, "H 1s": 1, "the rest": 1}, "shares_of_the_lowest_empty_state_percent": {"O 2p": 54, "N 2p": 38, "Dy 5d": 2, "H 1s": 1, "C 2p": 1, "the rest": 4}}, "structure": {"cell": {"a": 8.702, "b": 9.167, "c": 10.938, "alpha": 68.35, "beta": 84.25, "gamma": 68.88}, "sites": [["N", "2i", 0.0659, 0.0899, 0.0981], ["N", "2i", 0.1237, 0.6387, 0.6566], ["N", "2i", 0.2814, 0.146, 0.5618], ["H", "2i", 0.0561, 0.6357, 0.3816], ["H", "2i", 0.1007, 0.0995, 0.8156], ["H", "2i", 0.1797, 0.0269, 0.3579], ["H", "2i", 0.2233, 0.1662, 0.7177], ["H", "2i", 0.2277, 0.4463, 0.445], ["H", "2i", 0.2589, 0.6391, 0.3497], ["H", "2i", 0.2799, 0.7832, 0.7383], ["H", "2i", 0.3577, 0.0793, 0.2976], ["H", "2i", 0.3157, 0.8237, 0.9414], ["H", "2i", 0.3785, 0.8822, 0.4244], ["H", "2i", 0.3834, 0.7359, 0.1549], ["H", "2i", 0.4416, 0.9157, 0.0764], ["H", "2i", 0.4639, 0.2349, 0.7684], ["H", "2i", 0.4866, 0.3875, 0.3561], ["Dy", "2i", 0.0848, 0.3802, 0.8857], ["C", "2i", 0.1806, 0.565, 0.3635], ["C", "2i", 0.2902, 0.0872, 0.4833], ["C", "2i", 0.2903, 0.4175, 0.0886], ["C", "2i", 0.3022, 0.0145, 0.3849], ["C", "2i", 0.3133, 0.4406, 0.2035], ["C", "2i", 0.4005, 0.7251, 0.7871], ["C", "2i", 0.4247, 0.3228, 0.0367], ["C", "2i", 0.4204, 0.7499, 0.902], ["C", "2i", 0.4679, 0.3703, 0.2667], ["C", "2i", 0.485, 0.7833, 0.1381], ["O", "2i", 0.0449, 0.8306, 0.9924], ["O", "2i", 0.0565, 0.9712, 0.1955], ["O", "2i", 0.0382, 0.6715, 0.7504], ["O", "2i", 0.1423, 0.4816, 0.0297], ["O", "2i", 0.1692, 0.5359, 0.2444], ["O", "2i", 0.1742, 0.1635, 0.8032], ["O", "2i", 0.148, 0.7465, 0.5597], ["O", "2i", 0.1878, 0.1375, 0.0847], ["O", "2i", 0.1839, 0.4833, 0.6708], ["O", "2i", 0.3837, 0.311, 0.9226]], "relaxed_in": "r²SCAN+rVV10", "starting_structure": "a measured one from the Crystallography Open Database"}, "ground_state": {"method": "r²SCAN+rVV10", "program": "our DFT code", "energy_above_hull_meV_per_atom": 430, "magnetic_order_without_4f_moments": "none"}, "notes_on_the_results": {"notes": ["The remaining notes are on the crystal's structure and ground state.", "Its volume ends 6% smaller than in the measured structure from which it began. The calculation leaves out thermal and zero-point expansion."]}, "run_times": {"this_property": ["Our DFT code, r²SCAN+rVV10 single point with density of states (76 atoms, 36 k-points, 294-point k-mesh for the density of states): 5.6 min on 16 vCPUs (Intel Xeon)."]}}